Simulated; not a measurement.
{"formula": "LaB2O4F", "space_group": "Pbca", "property": "relaxed structure and formation energy", "method": {"name": "r²SCAN", "program": "dft", "known_error": "On oxides and halides in our tests, it missed measured formation enthalpies by 0.07 eV per atom and volumes by 1% on average. Its competing phases and elements may have used any of our builds. Put on one zero, their energies agreed within 0.13 meV per atom in nine of ten, but about one magnetic run in fifty ended in another state."}, "notes": ["A learned potential took the relaxation's first steps, and DFT finished it. No distortion of lower symmetry was looked for, except any that an order of spins or orbitals brings, so the crystal may be unstable against one.", "The hull is built from a list of measured and predicted phases of these elements, in the same method. Most of those were relaxed by a learned potential and then loosely by DFT, which in a few left the potential's cell as it was.", "A label such as B1 counts that element's sites, in the structure's order.", "Our list of phases has no other structure of this formula, so none was compared.", "The gap in r²SCAN is typically 20 to 30% too narrow, by our tests."], "values": {"formation_energy_eV_per_atom": -3.222, "energy_above_hull_meV_per_atom": 17, "cohesive_energy_eV_per_atom": 6.79, "band_gap_eV": 5.87, "gap_is_direct": false, "least_direct_gap_eV": 5.88, "density_g_per_cm3": 4.23, "volume_Å3_per_atom": 11.96, "magnetic_order": "none", "dimensions_of_bonding": 3, "is_polar": false, "nearest_neighbours_Å": {"B–O": 1.32, "La–F": 2.38}, "neighbours": {"La": "3 F (1 at 2.38, 1 at 2.61 and 1 at 2.63 Å) and 6 O at 2.43 to 2.80 Å [1 more O at 3.02 Å]", "B1 and B2": "3 O at 1.32 to 1.41 Å", "O1 and O4": "1 B at 1.32 to 1.33 Å and 2 La at 2.43 to 2.60 Å", "O2 and O3": "2 B at 1.38 to 1.41 Å (126 to 133° apart) and 1 La at 2.66 to 2.80 Å", "F": "3 La (1 at 2.38, 1 at 2.61 and 1 at 2.63 Å)"}, "shortest_distances_of_other_pairs_Å": {"La–B": 3.09}, "lowest_mixture_of_other_formulas": [{"formula": "La4B14O27", "space_group": "C2/c", "share_of_atoms": 0.75, "formation_energy_eV_per_atom": -2.945, "structure_is_from": "the Materials Project"}, {"formula": "LaF3", "space_group": "P-3c1", "share_of_atoms": 0.167, "formation_energy_eV_per_atom": -4.508, "structure_is_from": "the Materials Project"}, {"formula": "LaBO3", "space_group": "Pnma", "share_of_atoms": 0.083, "formation_energy_eV_per_atom": -3.343, "structure_is_from": "the Materials Project"}], "energy_above_that_mixture_meV_per_atom": 17}, "structure": {"cell": {"a": 7.324, "b": 8.245, "c": 12.676}, "sites": [["La", "8c", 0.2479, 0.1134, 0.0234], ["B", "8c", 0.1543, 0.66, 0.3274], ["B", "8c", 0.2392, 0.5899, 0.7286], ["O", "8c", 0.0732, 0.6032, 0.4139], ["O", "8c", 0.1907, 0.6729, 0.8202], ["O", "8c", 0.2063, 0.5702, 0.2407], ["O", "8c", 0.2281, 0.6435, 0.6305], ["F", "8c", 0.0689, 0.1342, 0.4505]], "relaxed_in": "r²SCAN", "before_relaxation": {"source": "a calculated one from the Materials Project", "space_group": "Pbca", "cell": {"a": 7.421, "b": 8.304, "c": 12.77}, "sites": [["La", "8c", 0.2477, 0.1136, 0.0244], ["B", "8c", 0.1552, 0.6593, 0.3278], ["B", "8c", 0.2386, 0.5903, 0.7288], ["O", "8c", 0.0739, 0.6027, 0.4142], ["O", "8c", 0.1913, 0.6737, 0.8204], ["O", "8c", 0.2076, 0.5697, 0.2412], ["O", "8c", 0.2272, 0.6428, 0.6303], ["F", "8c", 0.0671, 0.1344, 0.4517]]}}, "notes_on_the_results": {"notes": ["Through its 6 O and 3 F, La shares edges with 4 La and 1 B, and corners with 2 La and 6 B. Through its 3 O, B1 shares corners with 4 La and 2 B (B–O–B 126 to 133°). Through its 3 O, B2 shares an edge with 1 La, and corners with 2 La and 2 B (B–O–B 126 to 133°).", "The formation energy is relative to double hcp La, α-rhombohedral B, O₂ molecules and F₂ molecules.", "The relaxed crystal is itself among the listed phases, one from the Materials Project, and the Materials Project or the COD lists a sample in its space group.", "No moments survive from a start with parallel spins.", "The band gap is indirect, from Γ to the zone-boundary point k = (0.5, 0, 0). The least direct gap lies at Γ. Here k is in the reciprocal axes of the conventional cell."]}, "run_times": {"relaxation_and_ground_state": ["The learned potential PET-MAD, first guess at the structure, which DFT may not use (64 atoms): 26 s on 4 vCPUs (AMD EPYC).", "r²SCAN single point, 2 runs (64 atoms): 21 s (75 k-points) and 23 s (18 k-points, spin-polarised) on 16 vCPUs (AMD EPYC).", "r²SCAN relaxation (64 atoms, 18 k-points, 6 steps): 26 s on 16 vCPUs (AMD EPYC).", "r²SCAN single point with band energies, 2 runs (64 atoms, 18 k-points): 22 s (bands at 19 k-points) and 51 s (bands at 61 k-points) on 16 vCPUs (AMD EPYC).", "Together these used 40 vCPU-minutes."]}}